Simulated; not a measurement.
{"material": "amorphous Ge₄₄Se₃₆S₂₀", "family": "infrared chalcogenide glasses", "design": {"base": "Ge", "second": "S", "second_percent": 20, "third": "Se", "third_percent": 36, "fourth": null, "fourth_percent": 0}, "nominal_atomic_percent": {"Ge": 44.0, "S": 20.0, "Se": 36.0}, "method": "One cell of this glass, which learned potentials quenched from the melt and DFT then relaxed. One cell's values scatter about the glass's. The melts were cooled under a load, which was chosen to bring six trial glasses near their measured densities. So fast a quench leaves more disorder than a real glass has, and the composition may really crystallise or unmix. VASP then calculated the cells in r²SCAN+rVV10 at one k-point, without spin. A cell counts as relaxed if no force is over 0.15 eV/Å. A learned potential proposes how the ions follow a strain or a field, and directions in which it slides are pinned. That can leave one cell's modulus a fifth too high. The moduli are Voigt's averages, an upper bound. Neighbours are counted within 0.4 Å of the sum of their covalent radii but not across four-membered rings, and their means are over the atoms. The mean bond length averages each kind of bond's median. The formation energy is from the elements' crystals and molecules, whose runs had their own cutoff and k-meshes, with no correction. The electrons' responses are plain r²SCAN's. The spectrum is of independent electrons on a finer mesh, with the empty bands raised by HSE06's shift. Tauc's line is fitted where α is 100,000 to 400,000 per cm. The index is at 1550 nm, from that spectrum alone. The index leaves out the defects' absorption, below the Tauc gap or under 0.25 eV in r²SCAN. A nearly gapless cell's index can be a fifth from the others'.", "check_against_measurements": {"summary": "Against measurements on chalcogenide films and glasses, this method's mean error, and its root-mean-square error in a change, were: density 3% low and 4% (32 cases, and 1 with no value); Young's modulus 14% low and 20% (32 cases); index 7% high and 11% (18 cases); dielectric constant κ 4% high and 24% (8 cases, and 2 with no value); Tauc gap 22% low and 29% (27 cases). Over amorphous materials of all sorts, they were 1% high and 2% for 50 bond lengths, and 1% high and 13% for 53 coordination numbers. Between like materials the Tauc gap did no better than predicting no change. There were too few cases to judge dielectric constant κ. No formation energy or thermal conductivity was compared.", "properties": {"density": {"bar": "met", "least_change_taken_as_resolved": "10%"}, "Young's modulus": {"bar": "missed, with an error in a change of 20%, against a bar of 13% and 44% for predicting no change", "least_change_taken_as_resolved": "22%"}, "refractive index": {"bar": "missed, with an error in a change of 11%, against a bar of 3.5% and 22% for predicting no change", "least_change_taken_as_resolved": "13%"}, "mean bond length": {"bar": "missed, with an error in a change of 2.7% among films, against a bar of 2% and 22% for predicting no change", "least_change_taken_as_resolved": "4%"}, "mean coordination number": {"bar": "missed, with an error in a change of 13% (15% among films), against a bar of 10% and 69% for predicting no change", "least_change_taken_as_resolved": "17%"}}, "failed": {"Tauc gap, between like materials": "an error in a change of 29%, against a bar of 9% and 24% for predicting no change"}}, "atoms_in_the_cell": {"Ge": 44, "S": 20, "Se": 36}, "density_g_per_cm3": 4.16, "youngs_modulus_gpa": 27.353, "mean_coordination": 2.84, "mean_bond_length_angstrom": 2.402, "formation_energy_ev_per_atom": -0.165, "bulk_modulus_gpa": 19.668, "shear_modulus_gpa": 10.784, "failures": [], "structure_from_the_learned_potential": {"cubic_cell_side_angstrom": 13.838, "positions_angstrom": {"Ge": [[12.597, 13.681, 7.813], [1.87, 3.607, 7.856], [6.245, 7.294, 8.977], [0.799, 8.407, 7.579], [13.33, 12.616, 10.014], [13.766, 6.057, 12.167], [2.525, 8.398, 11.716], [11.777, 1.698, 11.219], [11.717, 4.471, 6.481], [11.182, 10.053, 8.8], [9.541, 12.924, 10.512], [8.234, 11.621, 0.191], [10.271, 9.455, 3.297], [6.083, 4.541, 2.181], [12.719, 4.79, 1.667], [9.271, 2.832, 7.96], [0.124, 7.07, 5.546], [10.23, 12.973, 2.402], [1.916, 10.725, 12.394], [1.671, 1.375, 3.763], [12.636, 10.083, 5.283], [7.017, 13.737, 1.069], [1.145, 5.03, 4.693], [13.044, 1.571, 2.941], [7.791, 5.079, 12.946], [8.406, 10.085, 6.85], [4.861, 2.9, 13.215], [4.98, 0.163, 11.143], [5.366, 10.359, 12.957], [9.323, 5.844, 9.792], [4.791, 9.487, 6.565], [0.511, 12.684, 1.728], [7.227, 1.402, 3.953], [2.108, 10.096, 4.571], [2.758, 8.184, 9.145], [4.325, 0.364, 8.353], [3.937, 2.462, 4.721], [0.633, 2.91, 10.898], [13.507, 12.215, 4.092], [11.374, 12.718, 0.039], [7.272, 8.002, 1.658], [10.843, 7.607, 0.247], [5.981, 12.998, 6.838], [5.356, 3.599, 9.46]], "S": [[4.284, 3.399, 1.461], [8.517, 7.872, 3.417], [4.162, 9.918, 8.69], [10.824, 0.702, 9.227], [3.896, 2.355, 7.129], [10.507, 9.662, 0.926], [11.564, 3.245, 2.757], [11.756, 6.508, 5.602], [1.687, 6.929, 13.232], [13.0, 0.537, 0.859], [11.326, 6.487, 2.087], [1.018, 1.809, 8.956], [13.486, 0.166, 11.723], [6.271, 1.362, 9.474], [8.009, 4.2, 1.127], [0.845, 10.466, 6.68], [9.225, 9.073, 8.828], [3.308, 8.305, 5.413], [3.696, 11.783, 13.289], [10.055, 3.217, 5.777]], "Se": [[11.651, 0.042, 4.255], [1.267, 13.448, 5.36], [1.565, 11.477, 10.167], [2.478, 0.104, 1.816], [6.754, 3.755, 4.329], [4.848, 8.195, 12.234], [7.226, 11.675, 8.336], [7.893, 0.505, 5.996], [5.13, 11.405, 5.208], [8.808, 11.484, 3.525], [5.569, 4.896, 12.06], [1.118, 4.877, 2.329], [8.36, 7.454, 13.301], [3.218, 1.941, 11.881], [7.315, 4.901, 8.402], [11.488, 11.203, 10.922], [4.02, 6.275, 8.58], [0.314, 8.495, 3.67], [12.676, 8.194, 8.914], [7.124, 11.396, 11.803], [6.656, 1.351, 12.954], [0.669, 5.358, 10.047], [5.495, 0.186, 2.911], [3.461, 4.862, 4.958], [12.892, 4.134, 13.269], [9.422, 4.122, 11.634], [13.788, 3.256, 5.865], [6.693, 8.08, 6.606], [9.961, 0.549, 12.656], [11.164, 11.715, 7.105], [0.304, 10.758, 0.305], [11.211, 4.321, 8.853], [6.358, 10.242, 1.378], [5.29, 6.757, 1.988], [11.961, 7.661, 12.003], [8.875, 1.203, 2.131]]}}, "structure_relaxed_by_dft": {"cubic_cell_side_angstrom": 13.867, "positions_angstrom": {"Ge": [[12.747, 13.774, 7.849], [1.879, 3.598, 7.955], [6.272, 7.293, 9.055], [0.8, 8.447, 7.605], [13.365, 12.693, 10.061], [13.699, 6.079, 12.184], [2.492, 8.469, 11.755], [11.898, 1.807, 11.183], [11.777, 4.424, 6.55], [11.203, 10.134, 8.795], [9.484, 13.036, 10.604], [8.508, 11.597, 0.085], [10.243, 9.468, 3.343], [6.088, 4.466, 2.129], [12.732, 4.844, 1.709], [9.429, 2.691, 8.16], [0.16, 7.06, 5.58], [10.313, 13.022, 2.399], [1.974, 10.828, 12.411], [1.727, 1.336, 3.729], [12.65, 10.164, 5.269], [7.218, 13.642, 1.057], [1.203, 5.015, 4.739], [13.16, 1.629, 2.946], [7.74, 5.137, 12.927], [8.406, 10.199, 6.852], [4.864, 2.779, 13.211], [5.063, 0.088, 11.141], [5.442, 10.312, 13.101], [9.295, 5.911, 9.708], [4.797, 9.519, 6.615], [0.453, 12.832, 1.602], [7.29, 1.402, 3.928], [2.114, 10.071, 4.551], [2.754, 8.232, 9.182], [4.328, 0.36, 8.365], [3.953, 2.377, 4.698], [0.591, 2.872, 10.998], [13.577, 12.243, 3.994], [10.957, 12.583, 13.679], [7.146, 8.04, 1.737], [10.791, 7.619, 0.255], [5.975, 13.069, 6.828], [5.342, 3.617, 9.485]], "S": [[4.267, 3.321, 1.417], [8.487, 7.867, 3.434], [4.182, 9.963, 8.743], [10.959, 0.783, 9.208], [3.729, 2.245, 7.075], [10.622, 9.676, 0.974], [11.679, 3.323, 2.927], [11.825, 6.434, 5.59], [1.533, 7.055, 13.265], [13.001, 0.7, 0.915], [11.246, 6.474, 2.095], [0.963, 1.796, 9.011], [13.518, 0.222, 11.774], [6.286, 1.404, 9.443], [7.986, 4.113, 1.008], [0.84, 10.499, 6.657], [9.263, 9.138, 8.797], [3.324, 8.298, 5.483], [3.788, 11.861, 13.243], [10.218, 2.988, 5.953]], "Se": [[11.754, 0.052, 4.248], [1.285, 13.454, 5.333], [1.579, 11.565, 10.167], [2.52, 0.039, 1.814], [6.808, 3.746, 4.291], [4.814, 8.2, 12.243], [7.192, 11.774, 8.365], [7.933, 0.468, 5.973], [5.101, 11.444, 5.242], [8.875, 11.55, 3.575], [5.54, 4.83, 12.01], [1.121, 4.94, 2.373], [8.297, 7.52, 13.409], [3.241, 1.836, 11.845], [7.247, 4.924, 8.401], [11.485, 11.286, 10.922], [4.021, 6.33, 8.614], [0.294, 8.483, 3.677], [12.722, 8.297, 8.988], [7.286, 11.299, 11.874], [6.659, 1.251, 12.994], [0.658, 5.379, 10.097], [5.609, 0.162, 2.855], [3.518, 4.815, 4.938], [12.892, 4.14, 13.346], [9.428, 4.264, 11.619], [0.038, 3.268, 5.975], [6.729, 8.148, 6.66], [10.009, 0.716, 12.558], [11.243, 11.792, 7.105], [0.259, 10.892, 0.2], [11.276, 4.373, 8.909], [6.049, 10.128, 1.593], [5.25, 6.659, 2.002], [11.819, 7.622, 12.007], [8.969, 1.234, 2.165]]}}, "run_times": ["melt and quench on a learned NEP in LAMMPS, and an anneal on PET-MAD-S 1.6, 6 runs (100 atoms): 1,146 to 1,172 s each on 4 vCPUs (AMD EPYC).", "r²SCAN+rVV10 relaxation in VASP, 6 runs (100 atoms): 432 to 1,679 s each on 16 vCPUs (AMD EPYC, Intel Xeon).", "r²SCAN response to a field in VASP, 4 runs (100 atoms): 1,576 to 3,442 s each on 16 vCPUs (AMD EPYC).", "r²SCAN+rVV10 force constants in VASP, 4 runs (100 atoms): 502 to 668 s each on 16 vCPUs (AMD EPYC, Intel Xeon).", "r²SCAN+rVV10 elastic constants in VASP, 6 runs (100 atoms): 897 to 1,241 s each on 16 vCPUs (AMD EPYC).", "HSE06 levels in VASP, 4 runs (100 atoms): 151 to 250 s each on 16 vCPUs (AMD EPYC, Intel Xeon).", "r²SCAN optical spectrum in VASP, 4 runs (100 atoms): 478 to 1,024 s each on 16 vCPUs (AMD EPYC)."]}